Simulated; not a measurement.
{"formula": "Ni2Cu3Au2", "space_group": "C2/m", "property": "relaxed structure and formation energy", "method": {"name": "r²SCAN", "program": "our DFT code", "known_error": "On magnetic metals in our tests, it missed measured formation enthalpies by 0.08 eV per atom and volumes by 2% on average. Its competing phases and elements may have used any of our builds. Put on one zero, their energies agreed within 0.13 meV per atom in nine of ten, but about one magnetic run in fifty ended in another state."}, "notes": ["A learned potential took the relaxation's first steps, and DFT finished it. No distortion of lower symmetry was looked for, except any that an order of spins or orbitals brings, so the crystal may be unstable against one.", "The values with spin–orbit coupling rest on a further run, with no atom moved and the spins started along c. All the others leave it out. In our tests on six compounds, our DFT code and VASP differed by 0.01 eV per atom on average in the coupling's effect on the formation energy.", "The hull is built from a list of measured and predicted phases of these elements, in the same method. Most of those were relaxed by a learned potential and then loosely by DFT, which in a few left the potential's cell as it was.", "In our tests the cohesive energies of 22 transition metals missed by 0.4 eV per atom on average, and a compound carries its elements' errors in proportion.", "The states at the Fermi level are averaged over about 0.1 eV.", "A label such as Cu1 counts that element's sites, in the structure's order.", "The formation energy is relative to ferromagnetic fcc Ni, fcc Cu and fcc Au.", "Our list of phases has no other structure of this formula, so none was compared."], "caution": "Some of these results are doubtful; see the notes after them.", "values": {"formation_energy_eV_per_atom": 0.03, "energy_above_hull_meV_per_atom": 65, "cohesive_energy_eV_per_atom": 3.95, "band_gap_eV": 0.0, "states_at_fermi_level_per_eV_per_atom": 0.44, "unenhanced_sommerfeld_coefficient_mJ_per_K2_per_mol_of_atoms": 1.03, "density_g_per_cm3": 12.87, "volume_Å3_per_atom": 12.94, "magnetic_order": "antiferromagnetic", "kind_of_order_is_decided_in_this_method": false, "net_moment_μB_per_formula_unit": 0.0, "formation_energy_with_spin_orbit_eV_per_atom": 0.014, "band_gap_with_spin_orbit_eV": 0.0, "states_at_fermi_level_with_spin_orbit_per_eV_per_atom": 0.45, "dimensions_of_bonding": 3, "is_polar": false, "nearest_neighbours_Å": {"Ni–Ni": 2.54, "Cu–Au": 2.6, "Cu–Cu": 2.6}, "neighbours": {"Ni": "3 Ni (2 at 2.54 and 1 at 2.74 Å), 4 Cu (2 at 2.60, 1 at 2.62 and 1 at 2.69 Å) and 5 Au (1 at 2.62, 2 at 2.66 and 2 at 2.68 Å) [cuboctahedron]", "Cu1": "6 Cu (4 at 2.60 and 2 at 2.71 Å), 4 Au at 2.61 Å and 2 Ni at 2.69 Å [cuboctahedron]", "Cu2": "5 Cu (2 at 2.60, 2 at 2.69 and 1 at 2.71 Å), 4 Au (2 at 2.60, 1 at 2.62 and 1 at 2.63 Å) and 3 Ni (2 at 2.60 and 1 at 2.62 Å) [cuboctahedron]", "Au": "6 Cu at 2.60 to 2.63 Å, 5 Ni (1 at 2.62, 2 at 2.66 and 2 at 2.68 Å) and 1 Au at 2.76 Å [cuboctahedron]"}, "lowest_mixture_of_other_formulas": [{"formula": "CuAu", "space_group": "P4/mmm", "share_of_atoms": 0.429, "formation_energy_eV_per_atom": -0.055, "structure_is_from": "the Materials Project"}, {"formula": "Cu3Au", "space_group": "Pm-3m", "share_of_atoms": 0.286, "formation_energy_eV_per_atom": -0.041, "structure_is_from": "the Materials Project"}, {"formula": "Ni", "share_of_atoms": 0.286}], "energy_above_that_mixture_meV_per_atom": 65}, "structure": {"cell": {"a": 8.378, "b": 3.654, "c": 5.987, "beta": 98.8}, "sites": [["Ni", "4i", 0.1488, 0, 0.4318], ["Cu", "2a", 0, 0, 0], ["Cu", "4i", 0.2898, 0, 0.8529], ["Au", "4i", 0.425, 0, 0.2784]], "relaxed_in": "r²SCAN", "before_relaxation": {"source": "a calculated one from the Alexandria database", "space_group": "C2/m", "cell": {"a": 8.439, "b": 3.722, "c": 6.043, "beta": 98.5}, "sites": [["Ni", "4i", 0.146, 0, 0.4304], ["Cu", "2a", 0, 0, 0], ["Cu", "4i", 0.2899, 0, 0.8516], ["Au", "4i", 0.4236, 0, 0.2788]]}}, "notes_on_the_results": {"notes": ["The magnetic order is undecided, since the lowest states are too close to rank with confidence. DFT often gives a metal weak moments that the real one lacks, so this one's may not be real."]}, "run_times": {"relaxation_and_ground_state": ["The learned potential PET-OMat, first guess at the structure, which DFT may not use (7 atoms): 8 s on 4 vCPUs (AMD EPYC).", "Our DFT code, r²SCAN single point, 4 runs (7 atoms): from 13 s (400 k-points, light settings) to 22 s (400 k-points, spin-polarised, light settings) on 4 vCPUs (AMD EPYC), summing to 69 s.", "Our DFT code, r²SCAN single point, 9 runs (spin-polarised): from 17 s to 56 s (both of those: 14 atoms, 200 k-points, light settings) on 16 vCPUs (AMD EPYC), summing to 4.3 min.", "Our DFT code, r²SCAN relaxation, 2 runs (spin-polarised): 16 s (7 atoms, 400 k-points, 6 steps) and 58 s (14 atoms, 480 k-points, 4 steps) on 16 vCPUs (AMD EPYC).", "Our DFT code, r²SCAN single point (7 atoms, 400 k-points, spin-polarised, light settings): 4.7 min on 4 vCPUs (AMD EPYC).", "Our DFT code, r²SCAN single point, 3 runs (14 atoms, 200 k-points, spin-polarised, light settings): 54 to 94 s each on 16 vCPUs (AMD EPYC), summing to 3.8 min.", "Our DFT code, r²SCAN single point with band energies (14 atoms, 480 k-points, bands at 333 k-points, spin-polarised): 59 s on 16 vCPUs (AMD EPYC).", "Our DFT code, r²SCAN single point with density of states (14 atoms, 120 k-points, 960-point k-mesh for the density of states, spin-polarised): 44 s on 16 vCPUs (AMD EPYC).", "Our DFT code, r²SCAN+SOC single point with density of states (14 atoms, 120 k-points, 960-point k-mesh for the density of states): 2.6 min on 16 vCPUs (AMD EPYC).", "Together these used 4.1 vCPU-hours."]}}